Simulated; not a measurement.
{"formula": "NaBa3RuO6", "space_group": "R-3c", "property": "lattice thermal conductivity", "of": {"temperature_K": 300}, "method": {"name": "the phonons' Boltzmann equation with three-phonon, four-phonon and isotope scattering but none by spins, and wave-like tunnelling between branches, on forces from r²SCAN", "program": "The DFT code, phono3py 4.13 and FourPhonon 1.3, with our own scripts for the force constants", "known_error": "In our test of r²SCAN near 300 K on 44 crystals that are bonded in three dimensions, it lay typically 13% above single crystals' measured values and 50% above polycrystals', and one in ten was off by a factor of 2. None of those was a metal or a magnet, or held hydrogen."}, "notes": ["The conductivity is a mean over directions, for the perfect lattice as it is at 0 K, whether or not that survives to this temperature.", "The force constants were fitted to the forces in 64 randomly displaced supercells, with Born charges found by perturbation theory with PBEsol+U, on the crystal as relaxed in that, with a U of 3.5 eV on Ru.", "The forces are those of the antiferromagnetic state that was calculated, at 0 K. Heat that the spins carry is left out, and so is their scattering of phonons. That scattering would lower the lattice's part, above all where the spins are disordered. In our test at 300 K, MnF₂, MnO and MnTe, and NiO and Fe₂O₃ with a U, came out at 0.7 to 1.4 times their measured conductivities, but Cr₂O₃ at 3.4 times.", "The strongest bonds set the cubic forces' share, which says little of a loosely held atom.", "The carriers' medians are weighted by the heat that each mode carries, and that of the free path needn't be the product of the other two. These medians follow whichever modes still carry the heat, so more scattering can raise them.", "Branches are counted from the lowest at each wavevector.", "The phonons' mesh has 375 wavevectors, and a listed mode's share of the heat is that of all its equivalent wavevectors together. The modes nearest Γ also stand for the longer waves that the mesh misses, so their shares, and those of the lowest frequencies, depend on the mesh.", "Tunnelling between branches is in the conductivity, and is left out of the shares of the heat and of the medians.", "The heat capacity and the diffusivity too are the vibrations' alone.", "Wavevectors q are in the reciprocal axes of the conventional cell.", "The remaining notes are on the crystal's structure and ground state.", "r²SCAN can choose the wrong magnetic order, or give one to a crystal that really has none."], "caution": "The crystal's structure or ground state is in some doubt; see the notes after the results.", "structure": {"cell": {"a": 10.145, "c": 11.867}, "sites": [["Na", "6a", 0, 0, 0.25], ["Ba", "18e", 0.3565, 0, 0.25], ["Ru", "6b", 0, 0, 0], ["O", "36f", 0.0173, 0.1664, 0.4017]], "relaxed_in": "r²SCAN", "starting_structure": "a measured one from the Crystallography Open Database"}, "values": {"conductivity_W_per_m_K": 4.1, "conductivity_by_axis_W_per_m_K": {"a": 3.9, "b": 3.9, "c": 4.4}, "isotopically_pure_conductivity_W_per_m_K": 4.1, "conductivity_in_100_nm_grains_W_per_m_K": 2.7, "conductivity_by_axis_within_one_100_nm_grain_W_per_m_K": {"a": 2.5, "b": 2.5, "c": 2.9}, "frequency_below_which_heat_is_carried_in_100_nm_grains_cm-1": {"50%": 61, "90%": 167}, "percent_of_heat_by_the_lowest_three_branches_in_100_nm_grains": 65, "lattice_thermal_diffusivity_mm2_per_s": 1.9, "isochoric_heat_capacity_MJ_per_m3_K": 2.2, "heat_carriers": {"median_free_path_nm": 42, "median_speed_km_per_s": 2.6, "median_lifetime_ps": 14, "percent_of_heat_capacity_that_carries_half_the_heat": 0.65}, "frequency_below_which_heat_is_carried_cm-1": {"50%": 47, "90%": 141}, "percent_of_heat_by_frequency_cm-1": {"0 to 25": 11, "25 to 50": 43, "50 to 75": 23, "75 to 100": 5, "100 to 125": 4, "125 to 150": 5, "150 to 175": 2, "175 to 200": 1, "200 to 225": 1, "over 225": 4}, "percent_of_heat_by_branch": {"1": 20, "2": 28, "3": 29, "4": 2, "5": 1, "6": 0, "7 to 66": 20}, "modes_that_carry_the_most_heat": [{"branch": 3, "at": "q = (1/5, 0, 0)", "equivalent_wavevectors": 6, "frequency_cm-1": 39, "speed_km_per_s": 5.1, "lifetime_ps": 30, "percent_of_heat": 7.4}, {"branch": 3, "at": "q = (0, 0, 1/5)", "equivalent_wavevectors": 2, "frequency_cm-1": 28, "speed_km_per_s": 4.8, "lifetime_ps": 96, "percent_of_heat": 5.2}, {"branch": 2, "at": "q = (1/5, 0, 0)", "equivalent_wavevectors": 6, "frequency_cm-1": 21, "speed_km_per_s": 2.8, "lifetime_ps": 68, "percent_of_heat": 4.9}, {"branch": 2, "at": "q = (1/5, 0, 1/5)", "equivalent_wavevectors": 6, "frequency_cm-1": 27, "speed_km_per_s": 2.8, "lifetime_ps": 57, "percent_of_heat": 3.5}, {"branch": 3, "at": "q = (0, 1/5, 1/5)", "equivalent_wavevectors": 6, "frequency_cm-1": 47, "speed_km_per_s": 4.7, "lifetime_ps": 20, "percent_of_heat": 3.5}, {"branch": 2, "at": "q = (0, 1/5, 1/5)", "equivalent_wavevectors": 6, "frequency_cm-1": 27, "speed_km_per_s": 2.8, "lifetime_ps": 56, "percent_of_heat": 3.3}, {"branch": 3, "at": "q = (1/5, 0, 1/5)", "equivalent_wavevectors": 6, "frequency_cm-1": 46, "speed_km_per_s": 4.6, "lifetime_ps": 20, "percent_of_heat": 3.2}, {"branch": 1, "at": "q = (1/5, 0, 0)", "equivalent_wavevectors": 6, "frequency_cm-1": 20, "speed_km_per_s": 2.6, "lifetime_ps": 36, "percent_of_heat": 2.3}], "heat_capacity_weighted_anharmonic_linewidth_percent_of_frequency": 2.1, "cubic_forces_at_classical_thermal_displacements_percent_of_harmonic": 18, "four_phonon_percent_of_heat_carrying_phonons_scattering": 4, "tunnelling_percent_of_conductivity": 6}, "ground_state": {"method": "r²SCAN", "program": "dft", "energy_above_hull_meV_per_atom": 0, "magnetic_order": "antiferromagnetic"}, "notes_on_the_results": {"notes": ["The conductivity would be 4% higher without four-phonon scattering, and unchanged in the relaxation-time approximation.", "Our own correction for the longest sound waves, which phono3py's mesh samples poorly, gives 15% of the conductivity.", "The grains' walls are taken to scatter every phonon. The conductivity in grains includes 0.24 W/(m K) of tunnelling, which was calculated again with the walls' scattering added to the modes' widths. The values by axis within one grain include tunnelling.", "Tunnelling isn't calculated again for the mean values without four-phonon scattering and with one isotope of each element, but is held at 0.24 W/(m K).", "By the fitted force constants, the lowest optical mode at Γ is 82 cm⁻¹, with 98% of its kinetic energy on Ba; and the lowest mode of the waves that double the cell, at q = (1/2, 0, 1/2), is 61 cm⁻¹, with 81% of its kinetic energy on Ba. A mode can be low because its atoms are heavy, so these shares needn't show which atom is held most loosely.", "A separate calculation of its harmonic spectrum, by frozen waves, found no imaginary mode at its own wavevectors.", "The remaining notes are on the crystal's structure and ground state.", "Without a U, the gap in r²SCAN of a compound with moments on an open d shell can be several times too narrow.", "The ground state leaves out spin–orbit coupling, which is strong on Ru, and can change or remove the moments, and with them the order and any gap."]}, "run_times": {"this_property": ["Drawing of randomly displaced supercells: 3 s on 4 vCPUs (Intel Xeon).", "r²SCAN single point, 68 runs (spin-polarised): from 19 s (66 atoms, 6 k-points) to 1.9 min (110 atoms, 12 k-points) on 16 vCPUs (AMD EPYC), summing to 45 min.", "PBEsol+U single point (22 atoms, 32 k-points, spin-polarised): 14 s on 4 vCPUs (AMD EPYC).", "PBEsol+U single point (22 atoms, 112 k-points, spin-polarised): 12 s on 16 vCPUs (AMD EPYC).", "PBEsol+U relaxation (22 atoms, 32 k-points, spin-polarised, 5 steps): 10 s on 16 vCPUs (AMD EPYC).", "PBEsol+U single point with band energies, 3 runs (22 atoms, 112 k-points, spin-polarised): from 13 s (bands at 15 k-points) to 25 s (bands at 53 k-points) on 16 vCPUs (AMD EPYC), summing to 57 s.", "PBEsol+U DFPT permittivity and Born charges with their ground state (22 atoms, 54 k-points, further k-points of its own for the field's response, spin-polarised): 50 s on 16 vCPUs (AMD EPYC).", "phono3py and FourPhonon, phonon Boltzmann transport with three-phonon scattering and randomly sampled four-phonon processes, after a fit of force constants to given forces (22 atoms, 375 three-phonon q-points): 5.2 min on 16 vCPUs (AMD EPYC).", "Together these used 14 vCPU-hours."]}}